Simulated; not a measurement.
{"formula": "BiIrF8", "space_group": "P2_1/m", "property": "refractive index and optical absorption", "method": {"name": "r²SCAN+rVV10 by independent particles, moved to HSE06's gap, without excitons, local fields, phonons or spin–orbit coupling", "program": "dft", "known_error": "We have no test on magnets, and in our tests on 54 other crystals with direct gaps over 1.2 eV, it missed the refractive index measured below the gap by 3% on average."}, "notes": ["Spin–orbit coupling, which is left out, may change the gap and this spectrum.", "The onsets share the error of HSE06's gap. In our one test on a magnet of a 4d or 5d metal HSE06's gap was about 2 eV wider than the measured one, and in 44 magnetic insulators of 3d metals it missed by 0.7 eV on average.", "Coordinates of k are in the reciprocal axes of the conventional cell.", "The remaining notes are on the crystal's structure and ground state.", "Without a U, the gap in r²SCAN+rVV10 of a compound with moments on an open d shell can be several times too narrow.", "The magnetic orders were compared without spin–orbit coupling, which is strong on Ir, and can change which is lowest.", "r²SCAN+rVV10 can choose the wrong magnetic order, or give one to a crystal that really has none."], "caution": "Some of these results are doubtful; see the notes after them.", "structure": {"cell": {"a": 6.268, "b": 6.779, "c": 7.02, "beta": 106.42}, "sites": [["Bi", "2e", 0.0719, 0.25, 0.4335], ["Ir", "2e", 0.6986, 0.25, 0.8106], ["F", "2e", 0.445, 0.25, 0.8993], ["F", "2e", 0.5038, 0.25, 0.5486], ["F", "2e", 0.8947, 0.25, 0.0759], ["F", "2e", 0.9732, 0.25, 0.729], ["F", "4f", 0.1996, 0.5368, 0.6063], ["F", "4f", 0.2906, 0.0229, 0.1928]], "relaxed_in": "r²SCAN+rVV10", "starting_structure": "a guess, made by putting other elements into another crystal's structure, and relaxing or resizing it with learned potentials"}, "values": {"refractive_index_at_long_wavelengths": 1.77, "electronic_permittivity": 3.15, "refractive_index_at_589_nm": 1.84, "refractive_index_at_589_nm_by_polarisation": {"at 20° from c": 1.79, "at 37° from a": 1.82, "along b": 1.9}, "birefringence_at_long_wavelengths": 0.079, "birefringence_at_589_nm": 0.104, "abbe_number": null, "onset_of_direct_absorption_at_1_per_μm_eV": 2.52, "onset_above_band_gap_eV": 0.45, "onset_of_direct_absorption_at_10_per_μm_eV": 4.51, "direct_absorption_at_589_nm_per_μm": 0.12, "efficiency_of_an_ideal_solar_cell_0.5_μm_thick_by_direct_absorption_percent": 7.2}, "ground_state": {"method": "r²SCAN+rVV10", "program": "dft", "energy_above_hull_meV_per_atom": 8, "magnetic_order": "antiferromagnetic"}, "notes_on_the_results": {"notes": ["Every transition is moved up by 1.52 eV, which makes the least direct gap 2.06 eV, as in HSE06. That is also its band gap.", "The transition across r²SCAN+rVV10's least direct gap, at the zone-boundary point k = (0.5, 0.5, 0), is forbidden or nearly so: its Kane energy 2|p|²/m is under 0.01 eV. No transition at that point up to 3.0 eV higher has a mean Kane energy of 1 eV.", "Direct absorption that is under 1 per μm, but can still matter in a thick piece, begins at the least direct gap of 2.06 eV.", "The polarisations' onsets lie close together: their spread, from where one reaches 1 per μm to where all do, is 0.01 eV.", "Up to 9 eV, the mean ε₂, smoothed, has 7 peaks, of which the lowest in energy and the most prominent are 0.26 at 2.6 eV, 0.59 at 3.2 eV, 3.6 at 5.7 eV and 4.6 at 8.8 eV.", "Light of 589 nm lies above the direct gap, so the index there is the real part of a complex one, which we haven't tested and which can change fast with the wavelength. The mean index rises by 0.1085 from 656 to 486 nm, for an Abbe number of 7.7, which doesn't count, since the crystal absorbs at or near those wavelengths.", "Sunlight (AM1.5G) offers 13.2 mA/cm² above the band gap of 2.06 eV, of which a film 500 nm thick on a mirror, with no reflection at its front, absorbs 4.5. With only the radiative loss of a perfect absorber with that gap, a film's efficiency would be 7.2%. That is as uncertain as the absorption near the edge.", "The shift exceeds the gap that it corrects, so the strength of the absorption near the edge is uncertain. Where that absorption is strong, the index is uncertain too, even at long wavelengths. In a magnet one shift for all transitions is crude, and those within an ion's own shell, which colour many such crystals, are missing. With Bi, spin–orbit coupling could lower the edge by anything from almost nothing to about 1.2 eV, depending on which states form it. If p, d or f levels of Bi and Ir form a band edge, spin–orbit coupling mixes them, which can brighten a weak or forbidden transition, though not one that parity forbids."]}, "run_times": {"this_property": ["HSE06 single point with band energies (20 atoms, 24 k-points, bands at 5 k-points, spin-polarised): 71 s on 16 vCPUs (AMD EPYC).", "r²SCAN+rVV10 single point with independent-particle optics, 2 runs (20 atoms, 150 k-points, spin-polarised): 72 s (1 k-point for the optics, 37 empty bands) and 19 min (71 empty bands) on 16 vCPUs (AMD EPYC).", "Together these used 5.6 vCPU-hours."]}}